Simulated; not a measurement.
{"formula": "Y3Co4B4N3", "space_group": "I4/mmm", "property": "surface energy and work function", "of": {"face": "(1 0 3)", "terminations": ["Y, with Y at 0.32 Å and Co at 0.62 Å beneath it as cut", "Y, with Co at 0.31 Å beneath it as cut"]}, "method": {"name": "r²SCAN on a slab", "program": "dft", "known_error": "In our r²SCAN tests, work functions were 0.2 eV too low on average and up to 0.7 (37 faces of 16 crystals), and five elements' mean surface energies within 21% of measurement; compounds' are untested."}, "notes": ["The slab has no spin, so any moment that Co would take up at the face is left out.", "The surface stress is rough: in our test on one face of a metal, it went from 0.8 to 1.9 N/m with the mesh and the thickness.", "The slab's two sides differ, so its energy and stress are their means, and any pair of numbers is in the order of the terminations.", "The slab is bare and stoichiometric. A learned potential (PET-OMat) chose its cut and starting positions, from which r²SCAN relaxed it, with its middle held. A reconstruction may have been missed, and no other thickness was tried."], "structure": {"cell": {"a": 3.466, "c": 25.137}, "sites": [["Y", "2a", 0, 0, 0], ["Y", "4e", 0, 0, 0.3001], ["Co", "8g", 0, 0.5, 0.1017], ["B", "4e", 0, 0, 0.1457], ["B", "4e", 0, 0, 0.4405], ["N", "2b", 0, 0, 0.5], ["N", "4e", 0, 0, 0.2061]], "relaxed_in": "r²SCAN", "starting_structure": "a calculated one, made by putting other elements into a structure from the Materials Project or the Crystallography Open Database and relaxing it with the learned potential PET-OMat", "slab": {"atoms": 56, "thickness_A": 12.8, "surface_cell": {"a": 3.47, "b": 13.71, "gamma": 97.3}}}, "values": {"mean_surface_energy_J_per_m2": 2.84, "work_function_eV": [2.98, 3.45], "mean_tensile_surface_stress_averaged_over_directions_N_per_m": 1.9, "outer_atoms_move_out_from_slab_middle_A": [{"Y": -0.2}, {"Y": -0.21}]}, "ground_state": {"method": "r²SCAN", "program": "dft", "energy_above_hull_meV_per_atom": 34, "magnetic_order": "none"}, "notes_on_the_results": {"notes": ["The cut breaks 21.2 Y–Co (3.02 to 3.09 Å), 12.7 Y–N (2.45 to 2.46 Å), 10.6 Y–Y (3.47 to 3.51 Å), 8.5 Co–B (2.03 to 2.06 Å) and 8.5 Co–Co (2.45 Å) bonds per nm², besides 21.2 Y–B (2.80 to 3.53 Å) contacts, for the two new faces together.", "Another cut of this face gives 2.76 J/m²."]}, "run_times": {"this_property": ["The learned potential PET-OMat, first guess at the structure, which DFT may not use (14 atoms): 7 s on 4 vCPUs (AMD EPYC).", "The learned potential PET-OMat, screening and relaxations of candidate slabs, 4 runs: from 2.1 min (at most 200 atoms, 1 face) to 4.6 min (at most 112 atoms, 13 faces) on 16 vCPUs, summing to 13 min.", "r²SCAN relaxation in a fixed cell, 5 runs (cell with vacuum): from 13 s (14 atoms, 121 k-points, 5 steps) to 6.2 min (112 atoms, 18 k-points, 7 steps) on 16 vCPUs (Intel Xeon), summing to 15 min.", "r²SCAN single point (14 atoms, 256 k-points, cell with vacuum): 26 s on 4 vCPUs (Intel Xeon).", "r²SCAN single point, 9 runs: from 33 s (14 atoms, 1,536 k-points) to 9.3 min (112 atoms, 32 k-points, cell with vacuum) on 16 vCPUs (Intel Xeon), summing to 26 min.", "Together these used 15 vCPU-hours.", "These runs were for 5 cuts of its faces together."]}}